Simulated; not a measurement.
{"formula": "ScInO", "space_group": "R-3m", "property": "plasma frequency and Fermi velocity", "method": {"name": "r²SCAN", "program": "The DFT code and BoltzTraP2 26.3.1", "known_error": "In our tests on 28 metals, its plasma frequencies missed the measured ones by 13% in the median and were mostly too high, most of all in the magnets Fe and FeSn, at 1.7 and 2.6 times the measured."}, "notes": ["BoltzTraP2 interpolated the bands from 1456 irreducible k-points. The sums over the Fermi surface are at 300 K, without spin–orbit coupling. The plasma frequency is Drude's, unscreened. All electrons are taken to have one mean free path λ, which isn't calculated. Correlations that make electrons heavier are left out."], "structure": {"cell": {"a": 3.458, "c": 30.634}, "sites": [["Sc", "6c", 0, 0, 0.1223], ["In", "6c", 0, 0, 0.3719], ["O", "6c", 0, 0, 0.1951]], "relaxed_in": "r²SCAN", "starting_structure": "a calculated one from the Alexandria database"}, "values": {"plasma_frequency_eV": 4.58, "rms_fermi_velocity_1e5_m_per_s": 5.69, "resistivity_times_mean_free_path_1e-16_ohm_m2": 17.5, "lowest_plasma_frequency_eV": 1.6, "highest_plasma_frequency_eV": 5.5, "resistivity_times_mean_free_path_along_best_axis_1e-16_ohm_m2": 13.3, "resistivity_times_mean_free_path_along_worst_axis_1e-16_ohm_m2": 48.0}, "ground_state": {"method": "r²SCAN", "program": "dft", "energy_above_hull_meV_per_atom": 102, "magnetic_order": "none"}, "notes_on_the_results": {"notes": ["The plasma frequency is 5.50 eV in the ab plane and 1.60 along c, with a root mean square of 4.58. On their own k-mesh, these sums have 0.44 states per eV and atom at the Fermi level.", "The resistivity times λ is 13.3 × 10⁻¹⁶ Ω m² in the ab plane and 48.0 along c, with a harmonic mean of 17.5."]}, "run_times": {"this_property": ["r²SCAN single point with band energies, 5 runs (6 atoms, 432 k-points): from 11 s (bands at 88 k-points) to 20 s (bands at 320 k-points) on 4 vCPUs (AMD EPYC), summing to 84 s.", "r²SCAN single point with band energies, 2 runs (6 atoms, 432 k-points): 8 s (bands at 515 k-points) and 14 s (bands at 1,456 k-points) on 16 vCPUs (AMD EPYC).", "BoltzTraP2, band interpolation and Boltzmann transport, 4 runs (6 atoms, 4 bands): from 6 s (88 irreducible k-points) to 14 s (1,456 irreducible k-points) on 4 vCPUs (AMD EPYC), summing to 34 s.", "Together these used 14 vCPU-minutes."]}}